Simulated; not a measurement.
{"formula": "CaPbI4", "space_group": "C2/m", "property": "refractive index and optical absorption", "method": {"name": "r²SCAN+rVV10 by independent particles, moved to HSE06's gap, without excitons, local fields, phonons or spin–orbit coupling", "program": "dft", "known_error": "In our tests on 54 crystals with direct gaps over 1.2 eV, it missed the refractive index measured below the gap by 3% on average, while Abbe numbers were about a quarter too high, and absorption near the edge was often only half the measured."}, "notes": ["Local fields would lower the index and the absorption most for light polarised perpendicular to its layers. In our tests on four layered semiconductors, that index less the one within the layers was 0.2 to 0.6 too high, so a large birefringence may be half the real one, and a small one many times too small or of the wrong sign. If p, d or f levels of Pb and I form a band edge, spin–orbit coupling mixes them, which can shrink the spread between polarisations.", "The onsets share the error of HSE06's gap. In our tests on ten halides of Tl or Pb, HSE06 without spin–orbit coupling missed the measured gap by 0.3 eV on average, either way.", "In our tests on five halides of Tl or Pb, HSE06's gap with the coupling was 0.4 to 1.0 eV narrower than the measured one.", "Coordinates of k are in the reciprocal axes of the conventional cell.", "The remaining notes are on the crystal's structure and ground state.", "Without spin–orbit coupling, the gap in r²SCAN+rVV10 of a halide of Tl or Pb is typically about 10% too narrow.", "With spin–orbit coupling a gap in r²SCAN+rVV10 is usually too narrow, so it needn't be nearer the real one than the gap without."], "caution": "Some of these results are doubtful; see the notes after them.", "values": {"refractive_index_at_long_wavelengths": 2.21, "electronic_permittivity": 4.9, "refractive_index_at_589_nm": 2.34, "refractive_index_at_589_nm_by_polarisation": {"at 15° from a": 2.29, "along b": 2.36, "at 14° from c": 2.37}, "birefringence_at_long_wavelengths": 0.057, "birefringence_at_589_nm": 0.071, "abbe_number": 13, "onset_of_direct_absorption_at_1_per_μm_eV": 3.66, "onset_above_band_gap_eV": 0.24, "onset_of_direct_absorption_at_10_per_μm_eV": 4.03, "direct_absorption_at_589_nm_per_μm": 0, "efficiency_of_an_ideal_solar_cell_0.5_μm_thick_by_direct_absorption_percent": 0.8}, "structure": {"cell": {"a": 15.999, "b": 4.51, "c": 7.888, "beta": 119.18}, "sites": [["Ca", "2a", 0, 0, 0], ["Pb", "2d", 0, 0.5, 0.5], ["I", "4i", 0.1311, 0, 0.8072], ["I", "4i", 0.3718, 0, 0.7138]], "relaxed_in": "r²SCAN+rVV10", "starting_structure": "a calculated one from the Materials Project"}, "ground_state": {"method": "r²SCAN+rVV10", "program": "dft", "energy_above_hull_meV_per_atom": 1, "magnetic_order": "none"}, "notes_on_the_results": {"notes": ["Every transition is moved up by 0.36 eV, which makes the least direct gap 3.55 eV, as in HSE06. The band gap in HSE06 is 3.41 eV, and without phonons nothing is absorbed between the two.", "The transition across r²SCAN+rVV10's least direct gap, at the zone-boundary point k = (0, 0, 0.5), is allowed: its Kane energy 2|p|²/m is 1.82 eV, as a mean over polarisations.", "Some polarisation reaches 1 per μm at 3.57 eV, and at 3.93 eV all of them do, a spread of 0.36 eV. The first polarisation lies perpendicular to the ab plane and the last at 22° from a, 69° apart.", "Up to 11 eV, the mean ε₂, smoothed by 0.1 eV, has peaks of 11 at 4.7 eV and 4.4 at 7.8 eV.", "Spin–orbit coupling, which is left out, narrows the least direct gap by 0.77 eV, and may move the onsets by as much. A solar cell's efficiency could be far from this one."]}, "run_times": {"this_property": ["HSE06 single point with band energies (6 atoms, 36 k-points, bands at 6 k-points): 20 s on 16 vCPUs (Intel Xeon).", "r²SCAN+rVV10 single point with independent-particle optics (6 atoms, 72 k-points, 36-point k-mesh for the optics, 93 bands, k·p interpolation between the k-points): 52 s on 4 vCPUs (AMD EPYC).", "r²SCAN+rVV10 single point with independent-particle optics (6 atoms, 72 k-points, 1 k-point for the optics, 22 empty bands): 28 s on 4 vCPUs (AMD EPYC).", "Together these used 11 vCPU-minutes."]}}